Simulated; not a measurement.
{"formula": "Ti2In3", "space_group": "P4/m", "property": "magnetic ground state among collinear orders", "method": {"name": "r²SCAN", "program": "dft", "known_error": "On metals with no moment on V to Ni or in an f shell in our tests, it told rightly whether a magnet has a net moment or is an antiferromagnet in 4 of 7, gave moments to 7 of 18 that have no magnetic order, and made weak magnets' moments several times too large. Its competing phases and elements may have used any of our builds. Put on one zero, their energies agreed within 0.13 meV per atom in nine of ten, but about one magnetic run in fifty ended in another state."}, "notes": ["The moments are spins alone, and a site's is that within a sphere whose radius is about 0.4 of its atom's shortest bond."], "caution": "Some of these results are doubtful; see the notes after them.", "structure": {"cell": {"a": 6.774, "c": 4.327}, "sites": [["Ti", "4j", 0.1998, 0.3828, 0], ["In", "1a", 0, 0, 0], ["In", "1d", 0.5, 0.5, 0.5], ["In", "4k", 0.1064, 0.6844, 0.5]], "relaxed_in": "r²SCAN", "starting_structure": "a calculated one from the Alexandria database"}, "values": {"magnetic_order": "antiferromagnetic", "kind_of_order_is_decided_in_this_method": true, "net_moment_μB_per_formula_unit": 0.0, "site_moments_μB": {"Ti": [0.65, -0.65]}, "list_of_orders": [{"order": "the ground state's order (spins opposed in all of the Ti–Ti pairs at 3.08 Å, all at 3.15 Å, all at 4.31 Å and none at 4.35 Å)", "energy_meV_per_magnetic_atom": -7.4}, {"order": "spins opposed in half of the Ti–Ti pairs at 3.08 Å, all at 3.15 Å, all at 4.31 Å and all at 4.35 Å", "energy_meV_per_magnetic_atom": -6.3}, {"order": "spins opposed in none of the Ti–Ti pairs at 3.08 Å, none at 3.15 Å, all at 4.31 Å and none at 4.35 Å (0.3 μB on Ti)", "energy_meV_per_magnetic_atom": -5.3}, {"order": "spins opposed in all of the Ti–Ti pairs at 3.08 Å, none at 3.15 Å, all at 4.31 Å and none at 4.35 Å (0.3 μB on Ti)", "energy_meV_per_magnetic_atom": -0.9}, {"order": "no moments", "energy_meV_per_magnetic_atom": 0}]}, "ground_state": {"method": "r²SCAN", "program": "dft", "energy_above_hull_meV_per_atom": 51}, "notes_on_the_results": {"notes": ["By their coarse meshes of k-points, the list's energies can be several meV off.", "Spins are opposed in all of the Ti–Ti pairs at 3.09 Å and in all at 3.14 Å. Only some starts reach its moments, and DFT often gives such a metal moments that the real one lacks, so this one's may not be real.", "This is the lowest state found from 16 collinear starts. The list's distances and energies, per Ti, are from rougher runs with fewer k-points, on the structure relaxed from parallel spins. With the two compared states relaxed and with the full k-points, this state lies 9.4 meV per Ti below the state without moments."]}}